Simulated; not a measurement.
{"formula": "Li2B10H10", "space_group": "P6_422", "property": "Seebeck coefficient against doping and temperature", "of": {"carriers": "electrons"}, "method": {"name": "Boltzmann equation at a constant relaxation time, on r²SCAN's bands with spin–orbit coupling", "program": "The DFT code and BoltzTraP2 26.3.1", "known_error": "In our only tests with gaps over 1 eV in r²SCAN, on three oxides and TiCoSb, whose gaps reach 2.2 eV, it fell short of all 14 measured coefficients, typically by a third. Our checks add no k-points between the lines that a note describes, so a value can occasionally be off by several times what they show, above all where many bands cross near an edge, as in a supercell."}, "notes": ["Each mass is that of one parabolic band with as many electrons and the same conductivity or Seebeck coefficient.", "The values without an axis are for grains of all orientations side by side.", "While one sign of carrier conducts, the coefficient depends on how the relaxation time changes with energy, and not on its length. The second set of values has scattering in proportion to the density of states, which in doped crystals missed measurements by more, nearly always falling short, and sometimes had the wrong sign.", "The highest power factor is sought among the dopings of 10¹⁷ to 10²¹ per cm³ that give the coefficient the carriers' own sign, and leave the Fermi level within 0.5 eV of the gap.", "Doping only moves the Fermi level in the static crystal's bands, which is crude at 10²¹ per cm³. Phonon drag and polarons are left out, and whether the crystal can be so doped or so heated isn't calculated.", "The remaining notes are on the crystal's structure and ground state.", "The gap in r²SCAN is typically 20 to 30% too narrow, by our tests."], "structure": {"cell": {"a": 7.033, "c": 14.694}, "sites": [["Li", "6f", 0.5, 0, 0.2446], ["B", "6i", 0.3486, 0.6972, 0], ["B", "12k", 0.1215, 0.4902, 0.2517], ["B", "12k", 0.1245, 0.3925, 0.3668], ["H", "6i", 0.2504, 0.5008, 0], ["H", "12k", 0.0886, 0.2711, 0.6033], ["H", "12k", 0.1931, 0.4626, 0.1823]], "relaxed_in": "r²SCAN", "starting_structure": "a measured one, of the deuterated compound, from the Crystallography Open Database"}, "values": {"net_doping_per_cm3": [1e+18, 1e+19, 1e+20, 1e+21], "seebeck_coefficient_microvolt_per_K": {"300 K": [-632, -434, -240, -67], "600 K": [-710, -512, -314, -121], "900 K": [-754, -555, -357, -161]}, "seebeck_coefficient_with_scattering_by_density_of_states_microvolt_per_K": {"300 K": [-575, -377, -183, -12], "600 K": [-663, -465, -267, -75], "900 K": [-727, -529, -331, -143]}, "seebeck_coefficient_by_axis_microvolt_per_K": {"a": {"300 K": [-634, -436, -241, -59], "600 K": [-705, -507, -309, -113], "900 K": [-750, -551, -353, -157]}, "c": {"300 K": [null, null, null, null], "600 K": [null, null, null, -138], "900 K": [null, null, null, null]}}, "conductivity_over_relaxation_time_1e18_per_ohm_m_s": {"300 K": [0.0092, 0.091, 0.86, 5.3], "600 K": [0.0044, 0.044, 0.43, 3.1], "900 K": [0.0026, 0.026, 0.25, 2.0]}, "conductivity_over_relaxation_time_by_axis_1e18_per_ohm_m_s": {"a": {"300 K": [0.01, 0.1, 0.95, 5.8], "600 K": [0.0048, 0.048, 0.46, 3.3], "900 K": [0.0027, 0.027, 0.27, 2.1]}, "c": {"300 K": [null, null, null, null], "600 K": [null, null, null, 2.8], "900 K": [null, null, null, null]}}, "fermi_level_above_the_conduction_band_bottom_eV": {"300 K": [-0.13, -0.07, -0.01, 0.08], "600 K": [-0.34, -0.22, -0.1, 0.04], "900 K": [-0.57, -0.39, -0.21, -0.02]}, "conductivity_mass_in_electron_masses": {"300 K": [3.1, 3.1, 3.3, 5.4], "600 K": [6.4, 6.4, 6.6, 9.0], "900 K": [11, 11, 11, 14]}, "seebeck_mass_in_electron_masses": {"300 K": [2.9, 2.9, 2.9, 2.3], "600 K": [2.7, 2.7, 2.6, 2.3], "900 K": [2.5, 2.5, 2.5, 2.3]}, "highest_power_factor_over_relaxation_time_1e10_W_per_m_K2_s": {"300 K": 5.5, "600 K": 5.9, "900 K": 5.6}, "doping_at_that_power_factor_per_cm3": {"300 K": 2e+20, "600 K": 4e+20, "900 K": 7e+20}, "seebeck_coefficient_at_that_power_factor_microvolt_per_K": {"300 K": -178, "600 K": -194, "900 K": -196}, "gap_of_these_bands_eV": 5.32}, "ground_state": {"method": "r²SCAN", "program": "dft", "energy_above_hull_meV_per_atom": 63, "magnetic_order": "none"}, "notes_on_the_results": {"notes": ["The bands have a gap of 5.32 eV, against a gap of 5.32 eV without spin–orbit coupling.", "The sums count the calculated bands' states within 1.2 eV of the band edges, with BoltzTraP2's limit on the Fermi function's argument (fd._FD_XMAX) set to 60. For the second set, our script finds the mean squared velocity at each energy in bins of 0.005 meV, on up to eight randomly shifted k-meshes.", "BoltzTraP2 interpolated the bands from 56 k-points that symmetry leaves distinct, and misses further points near the edges by about 1 meV. The crystal's lattice planes lie up to 14.7 Å apart, so each k-point near a band edge was put on a line of 12 across the zone, at right angles to those planes. As a check, the sums were repeated with lines of half as many, and with a Fourier series that is smoother from one line to the next, each time with other random shifts. That changes the given tables of Seebeck coefficients and conductivities by 5% or less, with a coefficient's size taken as at least 86 μV/K and at most 500. Any that it changes by over 5%, or doesn't give, is null, as is an axis's coefficient wherever its conductivity is. So is any mass or power factor that rests on one, or itself changes by over 10%, or whose best doping isn't settled."]}, "run_times": {"this_property": ["r²SCAN+SOC single point with band energies, 2 runs (66 atoms, 32 k-points): 46 s (bands at 41 k-points) and 48 s (bands at 12 k-points) on 16 vCPUs.", "r²SCAN+SOC single point with band energies (66 atoms, 32 k-points, bands at 45 k-points): 4.8 min on 16 vCPUs (Intel Xeon).", "BoltzTraP2, band interpolation and Boltzmann transport, 3 runs (66 atoms, 23 bands): from 19 s (56 irreducible k-points) to 23 s (32 irreducible k-points) on 4 vCPUs (AMD EPYC), summing to 64 s.", "Together these used 1.8 vCPU-hours."]}}